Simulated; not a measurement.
{"material": "amorphous Al₉₄Hf₆ oxide", "family": "amorphous high-κ oxides", "design": {"base": "Al", "second": "Hf", "second_percent": 6, "third": null, "third_percent": 0, "fourth": null, "fourth_percent": 0, "nitrogen": 0}, "nominal_atomic_percent": {"Al": 37.15, "Hf": 2.37, "O": 60.47}, "method": "One cell of this glass, which learned potentials quenched from the melt and DFT then relaxed. One cell's values scatter about the glass's. Springs kept the hot anions from pairing. So fast a quench leaves more disorder than a real glass has, and the composition may really crystallise or unmix. VASP then calculated the cells in r²SCAN+rVV10 at one k-point, without spin. A cell counts as relaxed if no force is over 0.15 eV/Å. A learned potential proposes how the ions follow a strain or a field, and directions in which it slides are pinned. That can leave one cell's modulus a fifth too high. The moduli are Voigt's averages, an upper bound. Neighbours are counted within 1.32 times the cation's usual distance to its three nearest anions, and their means are over the cations. The mean bond length averages each kind of bond's median. The formation energy is from the elements' crystals and molecules, whose runs had their own cutoff and k-meshes, with no correction. The electrons' responses are plain r²SCAN's. The spectrum is of independent electrons on a finer mesh, with the empty bands raised by HSE06's shift. Tauc's line is fitted where α is 30,000 to 200,000 per cm, and no gap is given where it ends well below the cells' lowest transitions. The index is at 633 nm, from ε∞ in a finite field, with that spectrum's dispersion.", "check_against_measurements": {"summary": "Against measurements on dense films and bulk glasses of oxides and oxynitrides, this method's mean error, and its root-mean-square error in a change, were: density 1% low and 5% (45 cases); Young's modulus 18% low and 21% (29 cases); index 1% high and 3% (34 cases); dielectric constant κ 3% low and 37% (76 cases); Tauc gap 13% low and 23% (31 cases, and 1 with no value). Over amorphous materials of all sorts, they were 1% high and 2% for 50 bond lengths, and 1% high and 13% for 53 coordination numbers. No formation energy or thermal conductivity was compared.", "properties": {"density": {"bar": "met", "least_change_taken_as_resolved": "12%"}, "Young's modulus": {"bar": "missed, with an error in a change of 21% (23% among films), against a bar of 11% and 64% for predicting no change", "least_change_taken_as_resolved": "26%"}, "refractive index": {"bar": "missed, with an error in a change of 4.1% among films, against a bar of 3.5% and 19% for predicting no change", "least_change_taken_as_resolved": "7%"}, "dielectric constant κ": {"bar": "missed, with an error in a change of 37% (45% among films), against a bar of 15% and 90% for predicting no change", "least_change_taken_as_resolved": "57%"}, "Tauc gap": {"bar": "missed, with an error in a change of 23%, against a bar of 9% and 39% for predicting no change", "least_change_taken_as_resolved": "26%"}, "mean bond length": {"bar": "missed, with an error in a change of 2.7% among films, against a bar of 2% and 22% for predicting no change", "least_change_taken_as_resolved": "4%"}, "mean coordination number": {"bar": "missed, with an error in a change of 13% (15% among films), against a bar of 10% and 69% for predicting no change", "least_change_taken_as_resolved": "17%"}}}, "atoms_in_the_cell": {"Al": 38, "Hf": 2, "O": 61}, "density_g_per_cm3": 3.73, "youngs_modulus_gpa": 166.534, "mean_coordination": 4.65, "mean_bond_length_angstrom": 1.827, "formation_energy_ev_per_atom": -3.258, "bulk_modulus_gpa": 135.354, "shear_modulus_gpa": 64.302, "failures": [], "structure_from_the_learned_potential": {"cubic_cell_side_angstrom": 10.172, "positions_angstrom": {"Al": [[0.628, 6.558, 5.172], [2.18, 2.549, 8.747], [3.04, 4.597, 5.954], [5.956, 5.121, 5.068], [5.879, 8.362, 6.261], [6.358, 5.02, 0.068], [3.825, 6.493, 1.246], [9.107, 8.282, 7.39], [8.381, 9.471, 2.939], [1.607, 9.863, 7.884], [0.325, 9.68, 5.129], [7.945, 1.622, 5.306], [6.804, 3.396, 2.348], [6.74, 9.598, 0.54], [9.747, 0.277, 0.309], [1.205, 7.445, 9.527], [9.412, 1.191, 7.539], [8.841, 4.663, 5.165], [2.554, 4.16, 3.206], [4.618, 0.43, 8.815], [5.918, 8.037, 3.461], [4.131, 9.585, 1.175], [3.291, 7.531, 7.016], [8.462, 6.872, 10.071], [1.862, 4.319, 0.534], [7.732, 4.68, 7.905], [2.644, 1.013, 3.122], [8.517, 6.336, 2.562], [0.746, 4.881, 7.917], [1.674, 2.143, 5.739], [5.746, 7.45, 9.085], [3.444, 6.955, 4.218], [5.84, 0.739, 3.762], [3.633, 10.115, 5.699], [4.964, 2.445, 6.374], [4.353, 2.612, 1.185], [9.143, 3.198, 9.938], [6.883, 1.943, 8.579]], "Hf": [[9.956, 2.502, 2.832], [1.12, 8.286, 2.074]], "O": [[6.962, 4.612, 3.649], [4.817, 4.199, 6.161], [6.156, 1.842, 5.234], [5.764, 6.873, 4.924], [2.626, 9.717, 2.133], [1.428, 5.646, 9.425], [9.324, 4.378, 8.55], [7.173, 3.561, 9.276], [10.148, 5.273, 6.306], [7.915, 2.1, 7.135], [0.659, 9.058, 0.18], [10.041, 9.172, 3.472], [7.625, 7.825, 2.995], [9.227, 0.484, 5.842], [9.002, 1.507, 9.352], [4.944, 7.233, 7.507], [3.703, 5.197, 4.228], [2.153, 8.191, 8.18], [7.088, 6.006, 8.833], [3.212, 3.282, 10.053], [7.836, 0.797, 3.655], [4.028, 0.452, 4.043], [3.634, 8.277, 5.41], [1.828, 9.966, 6.101], [3.154, 2.586, 2.566], [4.328, 1.002, 0.468], [9.429, 5.871, 4.013], [1.868, 3.706, 4.873], [5.769, 2.005, 2.526], [5.59, 3.936, 1.169], [2.459, 7.479, 0.752], [0.785, 3.137, 9.861], [7.748, 5.635, 1.082], [2.263, 3.943, 7.505], [6.093, 9.313, 4.692], [6.5, 0.464, 9.349], [5.201, 2.081, 8.051], [4.388, 7.367, 2.712], [0.38, 1.137, 1.614], [7.168, 8.062, 10.038], [9.642, 7.219, 8.755], [0.792, 1.984, 7.287], [0.927, 3.983, 2.271], [2.354, 6.247, 6.201], [4.721, 8.881, 9.796], [8.465, 3.088, 1.536], [7.414, 8.347, 7.121], [2.966, 5.098, 1.724], [4.727, 9.781, 7.088], [7.412, 4.85, 6.201], [8.337, 9.91, 1.23], [2.714, 0.812, 8.641], [1.185, 1.27, 4.181], [9.711, 7.074, 1.388], [9.006, 2.983, 4.661], [5.737, 9.467, 2.083], [1.698, 7.119, 3.755], [10.129, 8.042, 5.909], [5.032, 6.236, 0.036], [9.994, 9.746, 8.063], [3.377, 1.794, 6.049]]}}, "structure_relaxed_by_dft": {"cubic_cell_side_angstrom": 10.164, "positions_angstrom": {"Al": [[0.634, 6.549, 5.175], [2.191, 2.546, 8.737], [3.042, 4.591, 5.951], [5.947, 5.117, 5.062], [5.869, 8.357, 6.249], [6.348, 5.016, 0.066], [3.823, 6.488, 1.241], [9.099, 8.276, 7.381], [8.375, 9.462, 2.94], [1.603, 9.851, 7.879], [0.323, 9.67, 5.127], [7.935, 1.624, 5.297], [6.797, 3.391, 2.349], [6.736, 9.589, 0.543], [9.742, 0.281, 0.31], [1.202, 7.437, 9.523], [9.402, 1.197, 7.531], [8.833, 4.667, 5.163], [2.552, 4.163, 3.202], [4.616, 0.428, 8.814], [5.918, 8.029, 3.455], [4.121, 9.568, 1.176], [3.283, 7.518, 7.009], [8.454, 6.863, 10.055], [1.863, 4.309, 0.536], [7.719, 4.673, 7.9], [2.634, 1.017, 3.112], [8.515, 6.327, 2.554], [0.74, 4.859, 7.924], [1.673, 2.146, 5.735], [5.742, 7.442, 9.072], [3.45, 6.95, 4.213], [5.828, 0.735, 3.752], [3.632, 10.108, 5.695], [4.962, 2.443, 6.374], [4.356, 2.609, 1.184], [9.139, 3.196, 9.94], [6.882, 1.941, 8.58]], "Hf": [[9.949, 2.487, 2.843], [1.118, 8.277, 2.074]], "O": [[6.95, 4.603, 3.651], [4.815, 4.194, 6.158], [6.147, 1.835, 5.23], [5.751, 6.868, 4.915], [2.618, 9.708, 2.133], [1.422, 5.638, 9.425], [9.306, 4.383, 8.56], [7.157, 3.558, 9.274], [10.14, 5.264, 6.309], [7.905, 2.111, 7.127], [0.657, 9.051, 0.178], [10.038, 9.171, 3.469], [7.623, 7.814, 2.987], [9.219, 0.49, 5.837], [8.991, 1.507, 9.343], [4.936, 7.225, 7.498], [3.705, 5.191, 4.225], [2.145, 8.18, 8.17], [7.073, 6.002, 8.822], [3.216, 3.278, 10.046], [7.839, 0.806, 3.646], [4.018, 0.454, 4.038], [3.635, 8.271, 5.408], [1.826, 9.958, 6.094], [3.154, 2.589, 2.563], [4.325, 0.995, 0.471], [9.427, 5.869, 4.008], [1.869, 3.705, 4.866], [5.762, 1.999, 2.515], [5.582, 3.939, 1.174], [2.459, 7.475, 0.75], [0.79, 3.133, 9.835], [7.743, 5.629, 1.077], [2.267, 3.945, 7.5], [6.091, 9.309, 4.682], [6.501, 0.458, 9.34], [5.197, 2.079, 8.052], [4.39, 7.364, 2.702], [0.39, 1.14, 1.607], [7.16, 8.054, 10.033], [9.633, 7.214, 8.744], [0.795, 1.986, 7.284], [0.921, 3.973, 2.258], [2.35, 6.241, 6.187], [4.716, 8.873, 9.787], [8.459, 3.085, 1.542], [7.405, 8.342, 7.107], [2.961, 5.098, 1.725], [4.729, 9.778, 7.082], [7.404, 4.854, 6.198], [8.336, 9.899, 1.232], [2.714, 0.808, 8.633], [1.179, 1.274, 4.178], [9.707, 7.066, 1.378], [8.999, 2.986, 4.664], [5.735, 9.461, 2.084], [1.7, 7.112, 3.754], [10.122, 8.035, 5.907], [5.026, 6.231, 0.032], [9.983, 9.739, 8.052], [3.375, 1.794, 6.047]]}}, "run_times": ["melt and quench on the learned potential PET-MAD-S 1.6 (with VASP's single points, to correct its pressure), 6 runs (99 to 101 atoms): 2,658 to 8,806 s each on 4 vCPUs (AMD EPYC, Intel Xeon).", "r²SCAN+rVV10 relaxation in VASP, 6 runs (99 to 101 atoms): 248 to 369 s each on 16 vCPUs (AMD EPYC, Intel Xeon).", "r²SCAN response to a field in VASP, 4 runs (99 to 101 atoms): 515 to 837 s each on 16 vCPUs (AMD EPYC, Intel Xeon).", "r²SCAN+rVV10 force constants in VASP, 4 runs (99 to 101 atoms): 408 to 792 s each on 16 vCPUs (AMD EPYC).", "r²SCAN+rVV10 elastic constants in VASP, 6 runs (99 to 101 atoms): 553 to 937 s each on 16 vCPUs (AMD EPYC, Intel Xeon).", "HSE06 levels in VASP, 4 runs (99 to 101 atoms): 108 to 135 s each on 16 vCPUs (AMD EPYC).", "r²SCAN optical spectrum in VASP, 4 runs (99 to 101 atoms): 299 to 476 s each on 16 vCPUs (AMD EPYC, Intel Xeon)."]}